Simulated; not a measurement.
{"material": "Na(110) on OsB₂(210) (ruthenium diboride structure)", "family": "metal films on borides", "design": {"metal": "Na(110)", "substrate": "OsB2(210)"}, "interface": "Na(110) on OsB₂(210) (ruthenium diboride structure)", "metal_structure": "bcc", "model": "A clean film on a clean face, at 0 K. It is strained to a common cell with at least six of its atoms to a layer, and never to a smaller one or a multiple of that, even where the two lattices match, so it usually meets the face at many different sites. The work of adhesion is the work to part them, or twice the metal's surface energy if that is less. The contact angle follows from it by the Young–Dupré equation.", "method": "r²SCAN+rVV10 with PAW at 450 eV, in the DFT code. The learned potential PET-MAD searched for the face's reconstruction and the film's placing, and DFT relaxed the lowest that it found, with the ceramic's lower half held and the film's outer layers rigid. There is no dipole correction. Each material's crystal and surface energy, and an insulator's band edges, were calculated once beforehand, and aren't among this design's timed runs.", "check_against_measurements": {"summary": "The work of adhesion was compared with published wetting, mostly read at second hand (Samsonov 1973, Passerone 2006 and 2007, and others). Nearly all is of liquid drops, whose works were divided by 0.78, the median ratio of the liquids' measured tensions to the calculated surface energies. On 18 pairs, changes were 1.21 J/m² off, against 1.36 for predicting none. All 18 were calculated to wet fully, though 13 were measured at over 90°, perhaps on oxidised faces. Each value is then twice the metal's surface energy, whatever the substrate. With one disputed pair, Cu on TiB₂, the method is no better than predicting no change. The height is unchecked. Those pairs are all on TiB₂, ZrB₂ and HfB₂, so the other borides are unchecked, as are films of Sb, Bi and compounds.", "properties": {"work of adhesion": {"bar": "missed, with an error in a change of 1.21 J/m² where at most 0.45 was allowed, and 55% of signs right where 80% were needed", "least_change_taken_as_resolved": "1.3 J/m²"}}}, "warnings": ["To fit the cell, the film is strained by over 7% in one direction, far more than a thick film would hold. The work to part is that strained film's, while the metal's surface energy, which sets the contact angle and caps the work of adhesion, is the unstrained one."], "caution": "Some of these results are doubtful; see the notes after them.", "work_of_adhesion_J_per_m2": 0.53, "work_to_part_J_per_m2": 1.86, "work_to_part_before_sides_relax_J_per_m2": 2.1, "work_to_part_by_PET_MAD_J_per_m2": 1.36, "given_back_as_sides_relax_J_per_m2": {"film": 0.2, "ceramic": 0.04}, "contact_angle_degrees": 0, "metal_surface_energy_J_per_m2": 0.26, "ceramic_surface_energy_mean_of_both_faces_J_per_m2": 2.79, "first_layer_above_highest_ceramic_atom_angstrom": 1.31, "first_layer_to_nearest_ceramic_atom": {"Na–B": {"least_angstrom": 2.67, "mean_angstrom": 2.76, "film_atoms": 10, "film_atoms_near_the_least": 10, "near_means_within_angstrom": 0.35}, "Na–Os": {"least_angstrom": 2.87, "mean_angstrom": 3.0, "film_atoms": 10, "film_atoms_near_the_least": 9, "near_means_within_angstrom": 0.35}}, "in_the_top_angstrom_of_a_cell_of_the_bare_face": "3 B and 2 Os", "area_angstrom2": 119.4, "film_principal_strains": [0.0472, -0.0896], "angle_as_laid_between_film_shortest_in_plane_bond_and_face_shortest_repeat_degrees": 31.0, "k_mesh": [3, 2, 1], "crystals": ["OsB₂ is indexed in Pmmn, with a = 2.871 Å, b = 4.674 Å, c = 4.071 Å, as DFT relaxed it. It started from the Crystallography Open Database's entry 1510804, which PET-MAD relaxed first."], "structure_relaxed_by_PET_MAD": {"cell_angstrom": [[-9.779, 4.071, 0.0], [0.0, -12.214, 0.0], [0.0, 0.0, 29.785]], "elements": ["B", "B", "B", "Os", "Os", "Os", "B", "B", "B", "B", "B", "B", "Os", "Os", "Os", "B", "B", "B", "B", "B", "B", "Os", "Os", "Os", "B", "B", "B", "B", "B", "B", "Os", "Os", "Os", "B", "B", "B", "B", "B", "B", "Os", "Os", "Os", "B", "B", "B", "B", "B", "B", "Os", "Os", "Os", "B", "B", "B", "B", "B", "B", "Os", "Os", "Os", "B", "B", "B", "B", "B", "B", "Os", "Os", "Os", "B", "B", "B", "B", "B", "B", "Os", "Os", "Os", "B", "B", "B", "B", "B", "B", "Os", "Os", "Os", "B", "B", "B", "B", "B", "B", "Os", "Os", "Os", "B", "B", "B", "B", "B", "B", "Os", "Os", "Os", "B", "B", "B", "Na", "Na", "Na", "Na", "Na", "Na", "Na", "Na", "Na", "Na", "Na", "Na", "Na", "Na", "Na", "Na", "Na", "Na", "Na", "Na", "Na", "Na", "Na", "Na", "Na", "Na", "Na", "Na", "Na", "Na", "Na", "Na", "Na", "Na", "Na", "Na", "Na", "Na", "Na", "Na"], "positions_angstrom": [[-8.04, -6.596, 5.5], [-8.04, -2.525, 5.5], [-8.04, 1.546, 5.5], [-8.819, -4.596, 5.911], [-8.819, -0.524, 5.911], [-8.819, 3.547, 5.911], [-9.694, -2.508, 5.973], [-9.694, 1.563, 5.973], [-9.694, -6.579, 5.973], [-5.363, -5.528, 6.166], [-5.363, -1.457, 6.166], [-5.363, -9.6, 6.166], [-6.279, -7.491, 6.41], [-6.279, -3.419, 6.41], [-6.279, 0.652, 6.41], [-7.074, -5.504, 6.522], [-7.074, -1.433, 6.522], [-7.074, 2.638, 6.522], [-2.782, -6.61, 6.831], [-2.782, -2.539, 6.831], [-2.782, -10.682, 6.831], [-3.68, -4.656, 7.118], [-3.68, -0.584, 7.118], [-3.68, -8.727, 7.118], [-4.489, -6.652, 7.223], [-4.489, -2.581, 7.223], [-4.489, 1.491, 7.223], [-0.12, -5.504, 7.437], [-0.12, -1.433, 7.437], [-0.12, -9.575, 7.437], [-1.039, -7.497, 7.566], [-1.039, -3.426, 7.566], [-1.039, -11.568, 7.566], [-1.864, -5.505, 7.938], [-1.864, -1.434, 7.938], [-1.864, -9.576, 7.938], [-7.213, -6.662, 8.157], [-7.213, -2.591, 8.157], [-7.213, 1.48, 8.157], [-8.068, -4.686, 8.539], [-8.068, -0.614, 8.539], [-8.068, -8.757, 8.539], [-8.97, -6.654, 8.666], [-8.97, -2.583, 8.666], [-8.97, 1.489, 8.666], [-4.57, -5.542, 8.838], [-4.57, -1.471, 8.838], [-4.57, -9.614, 8.838], [-5.438, -7.51, 9.104], [-5.438, -3.438, 9.104], [-5.438, 0.633, 9.104], [-6.306, -5.542, 9.371], [-6.306, -1.471, 9.371], [-6.306, 2.6, 9.371], [-1.915, -6.672, 9.524], [-1.915, -2.6, 9.524], [-1.915, -10.743, 9.524], [-2.771, -4.706, 9.805], [-2.769, -0.634, 9.81], [-2.77, -8.777, 9.806], [-3.648, -6.675, 10.044], [-3.648, -2.604, 10.043], [-3.648, 1.467, 10.043], [-9.013, -5.557, 10.246], [-9.013, -1.484, 10.246], [-9.013, 2.586, 10.249], [-0.136, -7.528, 10.409], [-0.138, -3.456, 10.412], [-0.138, -11.599, 10.411], [-0.987, -5.556, 10.735], [-0.99, -1.484, 10.746], [-0.989, -9.628, 10.74], [-6.341, -6.695, 10.954], [-6.343, -2.624, 10.952], [-6.343, 1.447, 10.954], [-7.186, -4.718, 11.271], [-7.184, -0.645, 11.268], [-7.183, -8.788, 11.274], [-8.093, -6.702, 11.455], [-8.095, -2.629, 11.459], [-8.095, 1.443, 11.46], [-3.696, -5.562, 11.662], [-3.696, -1.494, 11.66], [-3.693, -9.635, 11.656], [-4.541, -7.552, 11.83], [-4.54, -3.483, 11.829], [-4.54, 0.588, 11.828], [-5.414, -5.57, 12.038], [-5.418, -1.499, 12.027], [-5.41, -9.637, 12.026], [-1.076, -6.708, 12.328], [-1.08, -2.634, 12.338], [-1.087, -10.778, 12.336], [-1.91, -4.716, 12.505], [-1.92, -0.652, 12.526], [-1.914, -8.791, 12.516], [-2.791, -6.715, 12.709], [-2.796, -2.646, 12.722], [-2.799, -10.787, 12.719], [-8.282, -5.566, 12.914], [-8.261, -1.497, 12.916], [-8.283, 2.586, 12.916], [-9.127, -7.565, 13.051], [-9.116, -3.487, 13.073], [-9.118, 0.57, 13.066], [-0.153, -5.556, 13.4], [-0.142, -1.478, 13.404], [-0.145, -9.624, 13.411], [-6.565, -7.369, 14.249], [-11.013, -11.243, 15.289], [-8.424, -1.393, 15.612], [-11.073, -3.362, 15.27], [-11.07, -7.257, 15.266], [-13.865, -9.349, 14.613], [-13.64, -1.165, 14.687], [-13.78, -5.195, 14.628], [-6.492, -11.314, 14.169], [-6.478, -3.622, 14.179], [-6.278, -8.31, 17.989], [-8.275, -11.134, 18.25], [-6.223, -2.264, 18.205], [-8.365, -4.996, 17.686], [-10.175, -7.962, 18.488], [-12.346, -10.652, 18.405], [-10.414, -1.71, 18.477], [-12.26, -4.721, 18.344], [-14.208, -7.478, 17.998], [-14.194, -1.397, 18.232], [-8.29, -7.996, 21.308], [-10.245, -10.846, 21.308], [-8.29, -1.889, 21.308], [-10.245, -4.739, 21.308], [-12.201, -7.589, 21.308], [-14.157, -10.439, 21.308], [-12.201, -1.482, 21.308], [-14.157, -4.332, 21.308], [-6.334, -11.253, 21.308], [-6.334, -5.146, 21.308], [-6.334, -8.199, 24.285], [-8.29, -11.049, 24.285], [-6.334, -2.092, 24.285], [-8.29, -4.942, 24.285], [-10.245, -7.792, 24.285], [-12.201, -10.642, 24.285], [-10.245, -1.685, 24.285], [-12.201, -4.535, 24.285], [-14.157, -7.385, 24.285], [-14.157, -1.278, 24.285]]}, "structure_relaxed_by_DFT": {"cell_angstrom": [[-9.779, 4.071, 0.0], [0.0, -12.214, 0.0], [0.0, 0.0, 29.785]], "elements": ["B", "B", "B", "Os", "Os", "Os", "B", "B", "B", "B", "B", "B", "Os", "Os", "Os", "B", "B", "B", "B", "B", "B", "Os", "Os", "Os", "B", "B", "B", "B", "B", "B", "Os", "Os", "Os", "B", "B", "B", "B", "B", "B", "Os", "Os", "Os", "B", "B", "B", "B", "B", "B", "Os", "Os", "Os", "B", "B", "B", "B", "B", "B", "Os", "Os", "Os", "B", "B", "B", "B", "B", "B", "Os", "Os", "Os", "B", "B", "B", "B", "B", "B", "Os", "Os", "Os", "B", "B", "B", "B", "B", "B", "Os", "Os", "Os", "B", "B", "B", "B", "B", "B", "Os", "Os", "Os", "B", "B", "B", "B", "B", "B", "Os", "Os", "Os", "B", "B", "B", "Na", "Na", "Na", "Na", "Na", "Na", "Na", "Na", "Na", "Na", "Na", "Na", "Na", "Na", "Na", "Na", "Na", "Na", "Na", "Na", "Na", "Na", "Na", "Na", "Na", "Na", "Na", "Na", "Na", "Na", "Na", "Na", "Na", "Na", "Na", "Na", "Na", "Na", "Na", "Na"], "positions_angstrom": [[-8.04, -6.596, 5.5], [-8.04, -2.525, 5.5], [-8.04, 1.546, 5.5], [-8.819, -4.596, 5.911], [-8.819, -0.524, 5.911], [-8.819, 3.547, 5.911], [-9.694, -2.508, 5.973], [-9.694, 1.563, 5.973], [-9.694, -6.579, 5.973], [-5.363, -5.528, 6.166], [-5.363, -1.457, 6.166], [-5.363, -9.6, 6.166], [-6.279, -7.491, 6.41], [-6.279, -3.419, 6.41], [-6.279, 0.652, 6.41], [-7.074, -5.504, 6.522], [-7.074, -1.433, 6.522], [-7.074, 2.638, 6.522], [-2.782, -6.61, 6.831], [-2.782, -2.539, 6.831], [-2.782, -10.682, 6.831], [-3.68, -4.656, 7.118], [-3.68, -0.584, 7.118], [-3.68, -8.727, 7.118], [-4.489, -6.652, 7.223], [-4.489, -2.581, 7.223], [-4.489, 1.491, 7.223], [-0.12, -5.504, 7.437], [-0.12, -1.433, 7.437], [-0.12, -9.575, 7.437], [-1.039, -7.497, 7.566], [-1.039, -3.426, 7.566], [-1.039, -11.568, 7.566], [-1.864, -5.505, 7.938], [-1.864, -1.434, 7.938], [-1.864, -9.576, 7.938], [-7.213, -6.662, 8.157], [-7.213, -2.591, 8.157], [-7.213, 1.48, 8.157], [-8.068, -4.686, 8.539], [-8.068, -0.614, 8.539], [-8.068, -8.757, 8.539], [-8.97, -6.654, 8.666], [-8.97, -2.583, 8.666], [-8.97, 1.489, 8.666], [-4.57, -5.542, 8.838], [-4.57, -1.471, 8.838], [-4.57, -9.614, 8.838], [-5.438, -7.51, 9.104], [-5.438, -3.438, 9.104], [-5.438, 0.633, 9.104], [-6.306, -5.542, 9.371], [-6.306, -1.471, 9.371], [-6.306, 2.6, 9.371], [-1.915, -6.672, 9.524], [-1.915, -2.6, 9.524], [-1.915, -10.743, 9.524], [-2.766, -4.696, 9.804], [-2.765, -0.624, 9.806], [-2.767, -8.767, 9.805], [-3.65, -6.668, 10.039], [-3.648, -2.594, 10.036], [-3.65, 1.475, 10.041], [-9.02, -5.568, 10.228], [-9.019, -1.496, 10.227], [-9.02, 2.576, 10.228], [-0.156, -7.539, 10.38], [-0.158, -3.465, 10.376], [-0.159, -11.608, 10.374], [-0.991, -5.557, 10.724], [-0.992, -1.485, 10.73], [-0.992, -9.628, 10.727], [-6.36, -6.703, 10.946], [-6.358, -2.634, 10.942], [-6.357, 1.441, 10.945], [-7.194, -4.721, 11.295], [-7.186, -0.647, 11.296], [-7.188, -8.79, 11.303], [-8.106, -6.701, 11.455], [-8.104, -2.633, 11.453], [-8.103, 1.442, 11.452], [-3.715, -5.562, 11.643], [-3.71, -1.491, 11.645], [-3.712, -9.632, 11.648], [-4.551, -7.546, 11.813], [-4.545, -3.476, 11.804], [-4.549, 0.597, 11.814], [-5.437, -5.586, 12.062], [-5.431, -1.513, 12.053], [-5.431, -9.654, 12.065], [-1.114, -6.705, 12.312], [-1.116, -2.63, 12.328], [-1.12, -10.774, 12.323], [-1.932, -4.724, 12.494], [-1.935, -0.656, 12.506], [-1.932, -8.794, 12.496], [-2.824, -6.696, 12.735], [-2.825, -2.628, 12.743], [-2.826, -10.768, 12.745], [-8.302, -5.607, 12.953], [-8.301, -1.528, 12.926], [-8.313, 2.544, 12.942], [-9.153, -7.568, 13.027], [-9.145, -3.499, 13.049], [-9.146, 0.563, 13.025], [-0.179, -5.599, 13.415], [-0.166, -1.533, 13.443], [-0.179, -9.681, 13.442], [-6.522, -7.503, 14.184], [-11.141, -11.385, 15.221], [-8.446, -1.382, 15.612], [-11.251, -3.226, 15.194], [-11.183, -7.497, 15.23], [-13.894, -9.277, 14.584], [-13.838, -1.108, 14.574], [-13.777, -5.175, 14.639], [-6.506, -11.315, 14.187], [-6.446, -3.39, 14.06], [-6.345, -8.078, 17.922], [-8.504, -10.874, 17.846], [-6.503, -2.894, 18.082], [-8.595, -5.294, 15.812], [-10.059, -7.514, 18.42], [-12.35, -10.415, 18.27], [-10.327, -1.864, 18.407], [-12.425, -4.879, 18.186], [-14.637, -7.649, 17.877], [-13.892, -1.434, 18.031], [-8.324, -7.956, 21.203], [-10.28, -10.806, 21.203], [-8.324, -1.849, 21.203], [-10.28, -4.699, 21.203], [-12.236, -7.549, 21.203], [-14.191, -10.398, 21.203], [-12.236, -1.442, 21.203], [-14.191, -4.292, 21.203], [-6.368, -11.213, 21.203], [-6.368, -5.106, 21.203], [-6.368, -8.159, 24.18], [-8.324, -11.009, 24.18], [-6.368, -2.052, 24.18], [-8.324, -4.902, 24.18], [-10.28, -7.752, 24.18], [-12.236, -10.602, 24.18], [-10.28, -1.645, 24.18], [-12.236, -4.495, 24.18], [-14.191, -7.345, 24.18], [-14.191, -1.238, 24.18]]}, "work_of_adhesion_is_capped": "The calculated work to part is larger than the metal's own work of cohesion, so the work of adhesion is the latter. The work to part is the interface's, and a margin of under about 0.1 J/m² doesn't settle which would break first.", "notes_on_the_results": {"warnings": ["The first layer's atoms have moved sideways against one another by 1.2 Å in rms, so that layer has turned or rearranged under the rest of the film, and the results are for that structure. In PET-MAD this placing takes 1.36 J/m² to part, against a median of 1.37 for all 16.", "Relaxed from where they part, the two sides would give 1.93 J/m². The work to part is less, since a side lies lower when it's relaxed as it was first made."]}, "run_times": ["search of a film's placings with PET-MAD (148 atoms): 217 s on 16 vCPUs (AMD EPYC).", "r²SCAN+rVV10 relaxation of a slab, 5 runs (40 to 148 atoms): 27 to 1,173 s each on 16 vCPUs (AMD EPYC, Intel Xeon)."]}